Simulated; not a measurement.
{"formula": "La7SbS5", "space_group": "Cmcm", "property": "magnetic ground state among collinear orders", "method": {"name": "r²SCAN+rVV10", "program": "dft", "known_error": "On metals with no moment on V to Ni or in an f shell in our tests, it told rightly whether a magnet has a net moment or is an antiferromagnet in 4 of 7, gave moments to 7 of 18 that have no magnetic order, and made weak magnets' moments several times too large. Its competing phases and elements may have used any of our builds. Put on one zero, their energies agreed within 0.13 meV per atom in nine of ten, but about one magnetic run in fifty ended in another state."}, "notes": ["The moments are spins alone, and a site's is that within a sphere whose radius is about 0.4 of its atom's shortest bond.", "A label such as La1 counts that element's sites, in the structure's order.", "The values leave out spin–orbit coupling."], "caution": "Some of these results are doubtful; see the notes after them.", "structure": {"cell": {"a": 4.227, "b": 13.694, "c": 24.713}, "sites": [["La", "4c", 0, 0.4753, 0.25], ["La", "8f", 0, 0.0944, 0.6104], ["La", "8f", 0, 0.1772, 0.173], ["La", "8f", 0, 0.3645, 0.536], ["Sb", "4c", 0, 0.8, 0.25], ["S", "4a", 0, 0, 0], ["S", "8f", 0, 0.2729, 0.0699], ["S", "8f", 0, 0.4576, 0.6404]], "relaxed_in": "r²SCAN+rVV10", "starting_structure": "a calculated one from the Alexandria database"}, "values": {"magnetic_order": "antiferromagnetic", "kind_of_order_is_decided_in_this_method": true, "net_moment_μB_per_formula_unit": 0.0, "site_moments_μB": {"La1": [0.08, -0.08], "La3": [0.07, -0.07]}, "list_of_orders": [{"order": "the ground state's order", "energy_meV_per_magnetic_atom": -8.9}, {"order": "parallel spins", "energy_meV_per_magnetic_atom": 0}, {"order": "no moments", "energy_meV_per_magnetic_atom": 20}]}, "ground_state": {"method": "r²SCAN+rVV10", "program": "dft", "energy_above_hull_meV_per_atom": 36}, "notes_on_the_results": {"notes": ["By their coarse meshes of k-points, the list's energies can be several meV off.", "Spins are parallel out to 4.23 Å, and opposed in all of the La1–La3 pairs at 4.50 Å and in none of the La3–La3 pairs at 5.69 Å. The spins form alternating (012) layers, 1.5 Å apart. Only some starts reach its moments, and DFT often gives such a metal moments that the real one lacks, so this one's may not be real.", "This is the lowest state found from eight collinear starts. The list's distances and energies, per magnetic atom, are from rougher runs with fewer k-points, on the structure relaxed from parallel spins. With the full k-points, and relaxed only where that promised a gain, this state lies 8.0 meV per magnetic atom below parallel spins. Relaxing this order promised next to no gain, so its structure is the one to which the parallel start relaxed. Most of the moment lies outside the spheres of the atoms that count as magnetic, so these energies aren't couplings between those atoms' spins. The atoms that count as magnetic here are 3/7 of the La."]}}